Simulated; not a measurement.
{"formula": "YPd14Sn", "space_group": "P4/mmm", "property": "orbital make-up of the electronic states", "method": {"name": "r²SCAN, with Löwdin's projections of the states", "program": "our DFT code", "known_error": "In our tests on 61 crystals, our DFT code and VASP agreed within 0.05 eV on a centre and 1 point on a share nine times in ten, but another choice of orbitals often changes a share by 10 to 60% of itself, and typically moves a centre by 0.1 eV, or by 0.3 for an early metal's d and 0.7 for a metal's p."}, "notes": ["Our DFT code projects the states on free atoms' orbitals, made orthogonal by Löwdin's method, and our own script averages over energy, so counts and shares are approximate.", "A shell's centre is the mean energy of the middle 80% of its filled states, over all its element's atoms, and its marks are the means around their 10% and 90% points. Its count includes its share of the bonds, so a formally empty shell has one too.", "Energies are from the Fermi level, and states are counted down to −12 eV, or −17 for Y 4d, Sn 5s and Sn 5p. A shell may have gaps between its marks, so its centre is a mean and needn't be a level. Weight in a distant band can pull a mark far out, and the centre too.", "Densities of states are of both spins, and are converged to about 5%, except beside narrow peaks and in dips. Those at the Fermi level are averaged over about 0.1 eV, so beside a steep edge they take in its tail.", "The rest of the states lies in shells that aren't named, such as most elements' outer s, or in no orbital, as between the atoms. Most metals' empty p shells aren't projected on, so their neighbours' counts and shares take in part of that weight.", "The d shell of Y is wide enough to take in part of the neighbours' states, so its weight in the filled states and at the Fermi level can be too high.", "These states are calculated without spin–orbit coupling, which would split Sn 5p."], "structure": {"cell": {"a": 5.644, "c": 7.904}, "sites": [["Y", "1a", 0, 0, 0], ["Pd", "1b", 0, 0, 0.5], ["Pd", "1d", 0.5, 0.5, 0.5], ["Pd", "2e", 0, 0.5, 0.5], ["Pd", "2f", 0, 0.5, 0], ["Pd", "8r", 0.2523, 0.2523, 0.2548], ["Sn", "1c", 0.5, 0.5, 0]], "relaxed_in": "r²SCAN", "starting_structure": "a calculated one from the Alexandria database"}, "values": {"filled_shells": {"Y 4d": {"electrons_per_atom": 1.9, "centre_eV": -3.12, "lower_mark_eV": -4.9, "upper_mark_eV": -0.9}, "Pd 4d": {"electrons_per_atom": 9.3, "centre_eV": -2.5, "lower_mark_eV": -4.4, "upper_mark_eV": -0.6}, "Sn 5s": {"electrons_per_atom": 1.3, "centre_eV": -8.23, "lower_mark_eV": -9.2, "upper_mark_eV": -2.2}, "Sn 5p": {"electrons_per_atom": 2.5, "centre_eV": -4.17, "lower_mark_eV": -5.6, "upper_mark_eV": -1.3}}, "states_at_the_fermi_level_per_eV_per_atom": 0.96, "mean_states_per_eV_per_atom_in_ranges_from_the_fermi_level": {"−1.5 to 0 eV": 1.62, "−0.3 to 0 eV": 1.39, "0 to 0.3 eV": 0.63, "0 to 1.5 eV": 0.36}, "shares_at_the_fermi_level_percent": {"Pd 4d": 86, "Sn 5p": 3, "Y 4d": 1, "Sn 5s": 1, "the rest": 9}, "states_at_the_fermi_level_per_eV_per_atom_of_its_element": {"Y 4d": 0.18, "Pd 4d": 0.95, "Sn 5s": 0.11, "Sn 5p": 0.4}}, "ground_state": {"method": "r²SCAN", "program": "our DFT code", "energy_above_hull_meV_per_atom": 25, "magnetic_order": "none"}, "notes_on_the_results": {"notes": ["Within 1.5 eV of the Fermi level the density of states, per eV and atom and averaged over about 0.1 eV, is highest (2.15) at the lower end of that range. Within 1.5 eV of the Fermi level it is lowest (0.20) at the upper end of that range."]}, "run_times": {"this_property": ["Our DFT code, r²SCAN single point with density of states (16 atoms, 245 k-points, 1,296-point k-mesh for the density of states): 62 s on 16 vCPUs (Intel Xeon)."]}}